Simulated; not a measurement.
{"formula": "Sr2Ir4ZnGe3", "space_group": "P-4m2", "property": "Bader charges", "method": {"name": "r²SCAN, with Bader's analysis of the density", "program": "our DFT code", "known_error": "In our tests on over 100 crystals, our DFT code's and VASP's mean charges of an element differed by 0.01 e in the median, and by about 0.3 e at most, in perchlorates, where our DFT code's match a calculation with all the electrons."}, "notes": ["Sites are numbered by element in the order of the structure's list, and are given only where an element's atoms differ by 0.05 e or more.", "A Bader charge is not an oxidation state: in a salt it's usually smaller, and in an alloy it also counts how the atoms share the space.", "Our own script averages the atoms' charges, and gives any maximum of the density on a bond between two like atoms of a non-metal or metalloid to those atoms.", "Electrons between the atoms, as in an electride, count as an atom's unless the density has a maximum there.", "The values leave out spin–orbit coupling."], "structure": {"cell": {"a": 4.254, "c": 10.307}, "sites": [["Sr", "2g", 0, 0.5, 0.2518], ["Ir", "1a", 0, 0, 0], ["Ir", "1b", 0.5, 0.5, 0], ["Ir", "2g", 0, 0.5, 0.6308], ["Zn", "1c", 0.5, 0.5, 0.5], ["Ge", "1d", 0, 0, 0.5], ["Ge", "2g", 0, 0.5, 0.874]], "relaxed_in": "r²SCAN", "starting_structure": "a calculated one from the Alexandria database"}, "values": {"mean_charges_e": {"Sr": 1.41, "Ir": -1.02, "Zn": 0.39, "Ge": 0.3}, "charges_of_unlike_sites_e": {"Ir1": -0.82, "Ir2": -0.82, "Ir3": -1.23}, "mean_basin_volumes_Å3": {"Sr": 16.8, "Ir": 23.3, "Zn": 13.0, "Ge": 15.5}}, "ground_state": {"method": "r²SCAN", "program": "our DFT code", "energy_above_hull_meV_per_atom": 7, "magnetic_order": "none"}, "run_times": {"this_property": ["Our DFT code, r²SCAN single point with Bader charges (10 atoms, 486 k-points): 58 s on 4 vCPUs (AMD EPYC)."]}}